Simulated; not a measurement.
{"formula": "CaSnB12", "space_group": "Fm-3m", "property": "orbital make-up of the electronic states", "method": {"name": "r²SCAN, with Löwdin's projections of the states", "program": "our DFT code", "known_error": "In our tests on 61 crystals, our DFT code and VASP agreed within 0.05 eV on a centre and 1 point on a share nine times in ten, but another choice of orbitals often changes a share by 10 to 60% of itself, and typically moves a centre by 0.1 eV, or by 0.3 for an early metal's d and 0.7 for a metal's p."}, "notes": ["Our DFT code projects the states on free atoms' orbitals, made orthogonal by Löwdin's method, and our own script averages over energy, so counts and shares are approximate.", "A shell's centre is the mean energy of the middle 80% of its filled states, over all its element's atoms, and its marks are the means around their 10% and 90% points. Its count includes its share of the bonds, so a formally empty shell has one too.", "Energies are from the valence-band top, and states are counted down to −17 eV. A shell may have gaps between its marks, so its centre is a mean and needn't be a level. Weight in a distant band can pull a mark far out, and the centre too.", "The shares of the highest filled and the lowest empty state are means over any states that are degenerate with them. Those within 0.3 eV can differ, since a flatter band nearby can outweigh that state.", "The rest of the states lies in shells that aren't named, such as most elements' outer s, or in no orbital, as between the atoms. Most metals' empty p shells aren't projected on, so their neighbours' counts and shares take in part of that weight.", "The empty d shell of Ca is projected on for the shares, and not for the counts.", "The d shell of Ca is wide enough to take in part of the neighbours' states, so its weight in the filled states can be too high.", "These states are calculated without spin–orbit coupling, which would split Sn 5p."], "caution": "The crystal's structure or ground state is in some doubt; see the notes after the results.", "values": {"filled_shells": {"Sn 5s": {"electrons_per_atom": 1.9, "centre_eV": -4.99, "lower_mark_eV": -9.8, "upper_mark_eV": -1.7}, "Sn 5p": {"electrons_per_atom": 1.0, "centre_eV": -5.54, "lower_mark_eV": -10.3, "upper_mark_eV": -2.2}, "B 2p": {"electrons_per_atom": 2.5, "centre_eV": -4.63, "lower_mark_eV": -10.9, "upper_mark_eV": -1.5}}, "shares_within_0.3_eV_of_the_valence_band_top_percent": {"B 2p": 97, "Ca 3d": 2, "the rest": 1}, "shares_within_0.3_eV_of_the_conduction_band_bottom_percent": {"B 2p": 64, "Ca 3d": 33, "the rest": 3}, "shares_of_the_highest_filled_state_percent": {"B 2p": 99, "the rest": 1}, "shares_of_the_lowest_empty_state_percent": {"B 2p": 63, "Ca 3d": 34, "the rest": 3}}, "structure": {"cell": {"a": 8.333}, "sites": [["Ca", "4a", 0, 0, 0], ["Sn", "4b", 0.5, 0.5, 0.5], ["B", "48g", 0.1011, 0.25, 0.25]], "relaxed_in": "r²SCAN", "starting_structure": "a calculated one from the Alexandria database"}, "ground_state": {"method": "r²SCAN", "program": "our DFT code", "energy_above_hull_meV_per_atom": 104, "magnetic_order": "none"}, "notes_on_the_results": {"notes": ["The remaining notes are on the crystal's structure and ground state.", "In r²SCAN, a gap as narrow as this crystal's is often half the real one, or less."]}, "run_times": {"this_property": ["Our DFT code, r²SCAN single point with density of states, 2 runs (14 atoms, 6×6×6 k-mesh, 12×12×12 k-mesh for the density of states): 3 to 7 s each on 16 vCPUs.", "Of these, the runs added for the analysis of the shells (methods run: r²SCAN) used 48 vCPU-seconds.", "Of these, the runs added for the analysis of the band edges (methods run: r²SCAN) used 1.9 vCPU-minutes.", "A calculation may also rest on runs that weren't added for it."]}}